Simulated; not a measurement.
{"formula": "CaMgSi2O6", "space_group": "C2/c", "property": "the elastic constants, and the bulk, shear and Young's moduli", "method": {"name": "small strains, starting from the crystal as relaxed in vdW-DF2", "program": "VASP 6.6.1", "run_in": "vdW-DF2", "as_run": ["VASP strained the relaxed crystal, in vdW-DF2."], "by_quantity": ["bulk modulus: vdW-DF2, Hill's mean"], "in_general": "The cell is strained slightly along each independent direction, its atoms are relaxed, and the elastic constants are read from the stresses, in the ground state's own method and magnetic order. The moduli are Hill's means for a dense polycrystal at 0 K. They say how a perfect crystal gives at first, and nothing of when it yields or breaks. Our DFT code, VASP or ABINIT gives the forces and stresses, and our own scripts fit the constants to them. Outside our DFT code they also relax the atoms, and they correct VASP's stress for its cutoff."}, "notes": ["VASP strained the relaxed crystal, in vdW-DF2."], "values": {"bulk_modulus_in_GPa": 103, "shear_modulus_in_GPa": 66, "Young's_modulus_in_GPa": 163}, "structure": {"cell": {"a": 9.944, "b": 9.056, "c": 5.36, "beta": 105.93}, "sites": [["Ca", "4e", 0, 0.199, 0.25], ["Mg", "4e", 0, 0.5928, 0.25], ["Si", "8f", 0.2139, 0.0935, 0.7698], ["O", "8f", 0.1162, 0.4119, 0.1419], ["O", "8f", 0.1374, 0.2488, 0.6789], ["O", "8f", 0.15, 0.0181, 0.0041]], "relaxed_in": "vdW-DF2", "starting_structure": "a measured one from the Crystallography Open Database"}, "notes_on_the_results": {"notes": ["Elastic constants in GPa (atoms relaxed under strains of about 1%, x along a and y in the plane of a and b): C₁₁ = 195, C₁₂ = 65.0, C₁₃ = 50.3, C₂₂ = 166, C₂₃ = 60.0, C₃₃ = 253, C₄₄ = 77.3, C₅₅ = 50.0, C₆₆ = 67.1, C₁₅ = 22.0, C₂₅ = 10.0, C₃₅ = 21.7, C₄₆ = 6.4.", "A polycrystal, by Hill's mean: bulk modulus 103 GPa, shear modulus 65.7 GPa, Young's modulus 163 GPa, Poisson's ratio 0.24."]}, "run_times": {"this_calculation": ["The learned potential PET-OMat, finite-difference Hessian to precondition DFT's relaxation, 9 runs (20 atoms): 12 to 15 s each on 4 vCPUs (AMD EPYC), summing to 2.0 min.", "VASP, vdW-DF2 relaxation in a fixed cell for the elastic constants, 9 runs (20 atoms, 90 k-points): from 3.1 min (2 steps) to 9.8 min (4 steps) on 32 vCPUs, summing to 54 min.", "Together these used 29 vCPU-hours."]}}